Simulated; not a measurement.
{"formula": "PbIBr", "space_group": "Pnma", "property": "point defect", "of": {"defect": "O on I's site"}, "method": {"name": "r²SCAN+rVV10 supercell at one k-point, searched from several starting structures in PBEsol, corrected for its size, and set against HSE06's band edges", "program": "VASP 6.6.1, with our DFT code for the band edges and the permittivity, and pydefect 0.10.1 for the correction", "known_error": "Twenty-four acceptors' levels were 0.26 eV from measured ones on average, and mostly too deep, and localised holes were up to 0.8 eV too deep; formation energies were 0.5 eV off for Schottky and Frenkel pairs, nearly all in halides, and a like calculation of neutral oxygen vacancies was 0.8 eV off."}, "notes": ["Charges from +1 to −1 were calculated, in a supercell of 48 atoms whose images lie 12.4 Å apart. There, at one mean-value k-point, away from Γ, VASP relaxed eight defect structures with PBEsol, and then, with r²SCAN+rVV10, the best at each charge that the defect held. A relaxation stops, often at its first step in the second functional, once it is predicted to gain under 4 meV more in the first or 8 meV in the second, and that gain is counted. One that runs out of steps may have up to 50 meV left. The size correction (after Kumagai and Oba) uses a static permittivity of 22 to 60 by axis.", "Br₂, I₂ and O₂ are taken as no richer than at 1000 K and 1 bar, and all else is at 0 K.", "Only the nearest neighbours are listed, so longer bonds may be left out. In such a compound of Pb, HSE06's gap may be too wide as well as too narrow, and the levels' depths err with it. The edges' error also passes into the formation energies of charged states, and of those with a shallow or localised carrier.", "The remaining notes are on the crystal's structure and ground state.", "Without spin–orbit coupling, the gap in r²SCAN+rVV10 of a halide of Tl or Pb is typically about 10% too narrow.", "With spin–orbit coupling a gap in r²SCAN+rVV10 is usually too narrow, so it needn't be nearer the real one than the gap without."], "caution": "Some of these results are doubtful; see the notes after them.", "values": {"host_band_gap_eV": 3.26, "stable_charges": [0, -1], "further_charges_may_be_stable": true, "transition_levels": [{"charges": "0/-1", "above_valence_band_eV": 0.73, "below_conduction_band_eV": 2.53, "kind": "hole localised at the defect"}], "formation_energy_with_fermi_level_at_valence_band_top_eV": {"0": 2.7, "-1": 3.42}, "formation_energy_with_fermi_level_in_mid_gap_eV": 1.8, "growth_for_these_energies": {"favours_the_defect": "most", "chemical_potentials_from_elements_at_0_K_eV": {"O": -2.78, "I": -1.06}, "in_equilibrium_with": ["I₂ gas at 1000 K and 1 bar", "solid PbI₂ from the Materials Project", "solid Pb₉O₄Br₁₀ from the Materials Project"]}, "unpaired_electrons": {"0": 1, "-1": 0}, "capture_of_a_carrier": {"charge_before": 0, "captures": "electron", "zero_phonon_line_eV": 2.53, "relaxation_energy_eV": 0.87, "mean_phonon_energy_meV": 24, "huang_rhys_factor": 36.5, "classical_barrier_to_nonradiative_capture_eV": 0.79, "emission_peak_if_radiative_eV": 1.66, "emission_width_at_300_K_eV": 0.52}}, "structure": {"cell": {"a": 8.664, "b": 4.443, "c": 10.485}, "sites": [["Pb", "4c", 0.1639, 0.25, 0.1546], ["I", "4c", 0.0004, 0.25, 0.6708], ["Br", "4c", 0.3428, 0.25, 0.4464]], "relaxed_in": "r²SCAN+rVV10", "starting_structure": "a calculated one from the Materials Project"}, "ground_state": {"method": "r²SCAN+rVV10", "program": "our DFT code", "energy_above_hull_meV_per_atom": 0, "magnetic_order": "none"}, "notes_on_the_results": {"notes": ["Aligned by the mean electrostatic potential, HSE06's valence-band top lies 0.30 eV below r²SCAN+rVV10's, and its conduction-band bottom 0.11 eV above r²SCAN+rVV10's, whose gap is 2.84 eV with the supercell's settings. These values leave out spin–orbit coupling, which narrows the ground state's gap by 0.75 eV. Unless it is said below, a deep level stays put while those edges move, so its depth changes by that edge's shift.", "At the level (0/−1) the hole is localised on a single O (one with 2 Pb neighbours). Its energy is taken from the orbital that it empties, in the distorted cell with that orbital filled, since r²SCAN would spread it out, and moves with the valence-band top from r²SCAN to HSE06. It isn't known whether the defect can turn positive, since no starting structure put a second hole into the first one's distortion.", "At a charge of −1, it has 2 Pb at 2.13 Å and 4 Br at 3.62 to 3.79 Å, where I had 4 Pb at 3.21 to 3.66 Å and 5 Br at 3.79 to 3.91 Å (of which 2 Pb are now 4.24 Å away and 1 Br is now 4.54 Å away), and lies 0.9 Å off the site. At a charge of 0 the defect has the localised hole. 86% of its orbital is on one O. The O's 2 bonds to Pb, of 2.13 Å, lengthen by 0.17 Å.", "At a charge of 0 the defect can capture an electron from the conduction-band bottom, which frees 2.53 eV. The atoms then move, by 6.6 amu^½ Å in mass-weighted distance, and give 0.87 eV to phonons, so the emission peaks at 1.66 eV. Of that relaxation, 0.21 eV is the correction for the cell's size, mostly for the ions' polarisation beyond it. The motion and its forces are only those within the cell. By the forces that set off that motion, the phonons' mean energy is 24 meV, and so the Huang–Rhys factor is 36. That makes the band 0.34 eV wide at half its height in the cold, and 0.52 eV at 300 K. The two states' parabolas cross 0.79 eV up, which is the classical barrier to capture without light. Any error in HSE06's gap passes into these energies. Stiff modes rule the phonons' mean energy, so the Huang–Rhys factor is a lower bound. In our tests in GaN, this method's emission peaks were 0.15 to 0.9 eV too low.", "By this method a hole also traps itself in the perfect crystal, by 0.27 eV, so no more than the rest of its depth binds it to the defect."]}, "run_times": {"this_property": ["Our DFT code, r²SCAN single point, 2 runs (12 atoms): 7 s (45 k-points) and 16 s (108 k-points) on 4 vCPUs (AMD EPYC).", "Our DFT code, r²SCAN single point with band energies, 3 runs (12 atoms): from 15 s (45 k-points, bands at 64 k-points) to 43 s (72 k-points, bands at 4 k-points) on 4 vCPUs, summing to 81 s.", "Our DFT code, r²SCAN single point with band energies (12 atoms, 45 k-points, bands at 27 k-points): 3 s on one H100 GPU.", "Our DFT code, HSE06 single point with band energies (12 atoms, 45 k-points, bands at 7 k-points): 3.0 min on 16 vCPUs (Intel Xeon).", "Our DFT code, r²SCAN DFPT Γ-point phonons, permittivity and Born charges with their ground state (12 atoms, 45 k-points, 84-point k-mesh for the density and further k-points of its own for the field's response): 6 s on one H100 GPU.", "Our DFT code, r²SCAN DFPT Γ-point phonons with their ground state (12 atoms, 96 k-points): 46 s on 16 vCPUs (AMD EPYC).", "pydefect, finite-size charge corrections, 11 runs: 2 to 3 s each on 4 vCPUs, summing to 24 s.", "Its runs, timed or not, include those on the perfect crystal, and any on an element, but not those behind its hull of competing phases."]}}